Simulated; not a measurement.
{"material": "amorphous Hf₆₈Si₃₂ oxide", "family": "amorphous high-κ oxides", "design": {"base": "Hf", "second": "Si", "second_percent": 32, "third": null, "third_percent": 0, "fourth": null, "fourth_percent": 0, "nitrogen": 0}, "nominal_atomic_percent": {"Hf": 22.67, "O": 66.67, "Si": 10.67}, "method": "One cell of this glass, which learned potentials quenched from the melt and DFT then relaxed. One cell's values scatter about the glass's. Springs kept the hot anions from pairing. So fast a quench leaves more disorder than a real glass has, and the composition may really crystallise or unmix. VASP then calculated the cells in r²SCAN+rVV10 at one k-point, without spin. A cell counts as relaxed if no force is over 0.15 eV/Å. A learned potential proposes how the ions follow a strain or a field, and directions in which it slides are pinned. That can leave one cell's modulus a fifth too high. The moduli are Voigt's averages, an upper bound. Neighbours are counted within 1.32 times the cation's usual distance to its three nearest anions, and their means are over the cations. The mean bond length averages each kind of bond's median. The formation energy is from the elements' crystals and molecules, whose runs had their own cutoff and k-meshes, with no correction. The electrons' responses are plain r²SCAN's. The spectrum is of independent electrons on a finer mesh, with the empty bands raised by HSE06's shift. Tauc's line is fitted where α is 30,000 to 200,000 per cm, and no gap is given where it ends well below the cells' lowest transitions. The index is at 633 nm, from ε∞ in a finite field, with that spectrum's dispersion.", "check_against_measurements": {"summary": "Against measurements on dense films and bulk glasses of oxides and oxynitrides, this method's mean error, and its root-mean-square error in a change, were: density 1% low and 5% (45 cases); Young's modulus 18% low and 21% (29 cases); index 1% high and 3% (34 cases); dielectric constant κ 3% low and 37% (76 cases); Tauc gap 13% low and 23% (31 cases, and 1 with no value). Over amorphous materials of all sorts, they were 1% high and 2% for 50 bond lengths, and 1% high and 13% for 53 coordination numbers. No formation energy or thermal conductivity was compared.", "properties": {"density": {"bar": "met", "least_change_taken_as_resolved": "12%"}, "Young's modulus": {"bar": "missed, with an error in a change of 21% (23% among films), against a bar of 11% and 64% for predicting no change", "least_change_taken_as_resolved": "26%"}, "refractive index": {"bar": "missed, with an error in a change of 4.1% among films, against a bar of 3.5% and 19% for predicting no change", "least_change_taken_as_resolved": "7%"}, "dielectric constant κ": {"bar": "missed, with an error in a change of 37% (45% among films), against a bar of 15% and 90% for predicting no change", "least_change_taken_as_resolved": "57%"}, "Tauc gap": {"bar": "missed, with an error in a change of 23%, against a bar of 9% and 39% for predicting no change", "least_change_taken_as_resolved": "26%"}, "mean bond length": {"bar": "missed, with an error in a change of 2.7% among films, against a bar of 2% and 22% for predicting no change", "least_change_taken_as_resolved": "4%"}, "mean coordination number": {"bar": "missed, with an error in a change of 13% (15% among films), against a bar of 10% and 69% for predicting no change", "least_change_taken_as_resolved": "17%"}}}, "atoms_in_the_cell": {"Hf": 23, "O": 68, "Si": 11}, "density_g_per_cm3": 7.068, "youngs_modulus_gpa": 116.056, "mean_coordination": 5.529, "mean_bond_length_angstrom": 1.994, "formation_energy_ev_per_atom": -3.446, "static_dielectric_constant": 12.169, "refractive_index": 1.901, "tauc_gap_ev": 5.642, "bulk_modulus_gpa": 81.501, "shear_modulus_gpa": 45.957, "electronic_dielectric_constant": 3.527, "hse06_gap_between_levels_at_gamma_ev": 5.288, "failures": [], "structure_from_the_learned_potential": {"cubic_cell_side_angstrom": 10.909, "positions_angstrom": {"Hf": [[1.037, 8.464, 1.748], [9.782, 4.935, 6.114], [7.466, 6.131, 8.008], [6.728, 8.291, 10.201], [4.264, 1.726, 8.696], [0.175, 5.339, 3.035], [8.789, 1.236, 4.314], [9.549, 8.68, 7.411], [3.615, 9.803, 10.293], [5.284, 1.359, 5.018], [7.1, 2.957, 9.577], [7.763, 6.091, 2.543], [2.565, 2.322, 2.874], [7.228, 3.989, 4.632], [1.467, 7.363, 5.385], [9.71, 8.92, 4.052], [6.308, 2.374, 1.726], [6.721, 10.535, 7.606], [1.124, 2.824, 7.664], [4.423, 4.561, 6.841], [8.716, 10.683, 1.286], [4.692, 7.809, 7.687], [6.751, 9.251, 4.638]], "O": [[0.223, 0.997, 8.42], [2.052, 1.581, 1.151], [8.863, 10.814, 7.708], [4.926, 8.428, 0.502], [1.472, 6.349, 1.563], [3.641, 5.785, 5.036], [5.871, 6.881, 9.184], [4.656, 10.367, 4.384], [7.882, 7.893, 3.53], [7.032, 0.353, 5.608], [2.993, 3.12, 7.073], [0.559, 2.153, 5.886], [5.45, 3.365, 5.476], [0.228, 9.357, 8.418], [1.588, 3.936, 3.274], [7.678, 8.788, 8.385], [2.593, 10.788, 8.751], [5.846, 9.017, 6.46], [1.513, 10.705, 6.448], [8.142, 10.359, 3.425], [10.419, 0.063, 4.721], [1.149, 7.022, 7.343], [5.277, 3.49, 8.347], [7.133, 4.134, 2.53], [1.498, 5.991, 9.808], [2.123, 4.05, 0.592], [5.353, 9.434, 8.992], [6.237, 5.788, 4.132], [2.421, 8.643, 3.8], [3.288, 8.433, 6.1], [6.443, 6.582, 0.993], [10.859, 4.307, 7.632], [10.854, 8.148, 0.098], [9.045, 5.405, 4.066], [9.258, 6.688, 7.118], [8.567, 7.087, 9.839], [10.408, 9.689, 2.273], [9.042, 3.027, 5.111], [8.418, 9.048, 5.733], [6.95, 2.021, 3.853], [7.705, 4.728, 9.223], [4.761, 0.844, 6.897], [7.774, 4.737, 6.472], [5.608, 3.019, 0.076], [3.004, 8.13, 8.998], [0.559, 5.556, 5.093], [2.205, 2.503, 9.458], [2.023, 0.895, 4.109], [4.552, 2.159, 3.054], [8.186, 2.754, 0.486], [9.394, 6.502, 1.461], [8.266, 8.774, 0.68], [2.406, 9.49, 0.894], [0.188, 7.457, 3.482], [5.716, 6.233, 6.842], [9.359, 0.199, 10.358], [6.906, 0.514, 1.295], [3.768, 6.082, 0.093], [3.407, 5.988, 7.898], [10.84, 2.552, 0.031], [10.058, 4.054, 1.969], [8.865, 2.299, 8.746], [4.257, 6.392, 2.477], [4.287, 0.689, 10.402], [6.364, 1.144, 8.839], [5.022, 8.004, 4.189], [9.495, 1.537, 2.31], [10.846, 8.575, 5.726]], "Si": [[9.38, 7.565, 0.227], [1.567, 2.622, 0.032], [4.835, 6.859, 1.031], [9.657, 2.768, 1.156], [3.756, 9.02, 4.631], [2.229, 5.624, 0.302], [2.146, 6.795, 8.561], [0.919, 0.722, 5.264], [4.739, 6.357, 4.024], [9.497, 0.861, 8.882], [1.188, 10.559, 8.035]]}}, "structure_relaxed_by_dft": {"cubic_cell_side_angstrom": 10.893, "positions_angstrom": {"Hf": [[1.045, 8.446, 1.755], [9.764, 4.917, 6.104], [7.46, 6.116, 8.002], [6.735, 8.295, 10.178], [4.261, 1.723, 8.704], [0.151, 5.336, 3.022], [8.744, 1.216, 4.353], [9.55, 8.657, 7.387], [3.622, 9.785, 10.289], [5.269, 1.365, 5.005], [7.095, 2.961, 9.561], [7.762, 6.069, 2.526], [2.548, 2.315, 2.843], [7.209, 3.986, 4.626], [1.475, 7.334, 5.375], [9.697, 8.901, 4.046], [6.274, 2.36, 1.719], [6.711, 10.524, 7.593], [1.116, 2.831, 7.661], [4.42, 4.553, 6.843], [8.714, 10.682, 1.299], [4.687, 7.807, 7.677], [6.742, 9.23, 4.622]], "O": [[0.236, 0.995, 8.419], [2.02, 1.531, 1.14], [8.862, 10.797, 7.683], [4.929, 8.408, 0.489], [1.478, 6.325, 1.565], [3.614, 5.801, 5.025], [5.873, 6.877, 9.17], [4.645, 10.367, 4.372], [7.864, 7.872, 3.522], [7.022, 0.361, 5.595], [2.989, 3.122, 7.07], [0.547, 2.151, 5.89], [5.427, 3.369, 5.462], [0.244, 9.338, 8.403], [1.532, 3.903, 3.25], [7.664, 8.771, 8.349], [2.615, 10.78, 8.735], [5.832, 9.014, 6.447], [1.521, 10.694, 6.437], [8.136, 10.336, 3.416], [10.408, 0.061, 4.705], [1.144, 7.012, 7.332], [5.294, 3.489, 8.321], [7.091, 4.128, 2.519], [1.499, 5.959, 9.799], [2.15, 4.014, 0.612], [5.35, 9.43, 8.983], [6.232, 5.785, 4.128], [2.405, 8.634, 3.792], [3.282, 8.426, 6.092], [6.456, 6.571, 0.977], [10.851, 4.322, 7.633], [10.868, 8.15, 0.086], [9.015, 5.396, 4.073], [9.241, 6.671, 7.094], [8.577, 7.097, 9.805], [10.399, 9.674, 2.274], [9.022, 3.02, 5.11], [8.402, 9.039, 5.723], [6.935, 2.024, 3.842], [7.714, 4.741, 9.257], [4.769, 0.85, 6.892], [7.749, 4.713, 6.481], [5.578, 3.007, 0.057], [2.993, 8.123, 8.997], [0.551, 5.537, 5.081], [2.202, 2.495, 9.451], [2.034, 0.906, 4.11], [4.533, 2.164, 3.046], [8.152, 2.714, 0.488], [9.4, 6.528, 1.465], [8.269, 8.774, 0.67], [2.438, 9.453, 0.92], [0.192, 7.439, 3.479], [5.701, 6.232, 6.828], [9.347, 0.199, 10.337], [6.888, 0.495, 1.316], [3.776, 6.052, 0.084], [3.403, 5.989, 7.889], [10.813, 2.574, 0.043], [9.962, 4.092, 1.952], [8.857, 2.303, 8.718], [4.264, 6.379, 2.464], [4.281, 0.693, 10.41], [6.358, 1.138, 8.84], [5.006, 8.003, 4.178], [9.487, 1.54, 2.322], [10.837, 8.566, 5.713]], "Si": [[9.388, 7.573, 0.214], [1.553, 2.6, 0.037], [4.844, 6.838, 1.014], [9.62, 2.768, 1.167], [3.742, 9.024, 4.622], [2.236, 5.593, 0.309], [2.136, 6.786, 8.557], [0.915, 0.724, 5.257], [4.733, 6.356, 4.018], [9.491, 0.861, 8.864], [1.205, 10.545, 8.027]]}}, "run_times": ["melt and quench on the learned potential PET-MAD-S 1.6 (with VASP's single points, to correct its pressure), 6 runs (99 to 102 atoms): 3,000 to 7,481 s each on 4 vCPUs (AMD EPYC, Intel Xeon).", "r²SCAN+rVV10 relaxation in VASP, 6 runs (99 to 102 atoms): 316 to 905 s each on 16 vCPUs (AMD EPYC, Intel Xeon).", "r²SCAN response to a field in VASP, 4 runs (99 to 102 atoms): 1,341 to 2,373 s each on 16 vCPUs (AMD EPYC).", "r²SCAN+rVV10 force constants in VASP, 4 runs (99 to 102 atoms): 495 to 919 s each on 16 vCPUs (AMD EPYC, Intel Xeon).", "r²SCAN+rVV10 elastic constants in VASP, 5 runs (99 to 102 atoms): 850 to 1,278 s each on 16 vCPUs (AMD EPYC, Intel Xeon).", "HSE06 levels in VASP, 4 runs (99 to 102 atoms): 126 to 265 s each on 16 vCPUs (AMD EPYC, Intel Xeon).", "r²SCAN optical spectrum in VASP, 4 runs (99 to 102 atoms): 425 to 614 s each on 16 vCPUs (AMD EPYC, Intel Xeon).", "r²SCAN+rVV10 elastic constants in VASP, with no result: 1,111 s on 16 vCPUs (Intel Xeon)."]}